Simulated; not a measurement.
{"property": "capture of carriers at a defect's level", "host": "β-Ga₂O₃", "formula": "Ga2O3", "space_group": "C2/m", "defect": "Pb on a site of Ga", "symbol": "Pb_Ga", "level": "(+1/0)", "lies_on": "site 2 of Ga's 2 kinds (6 O at a mean 2.00 Å in the crystal)", "series": ["Capture at the levels of Pb_Ga in β-Ga₂O₃", "Capture at the (+1/0) level of Pb_Ga in β-Ga₂O₃, alone and with a neighbouring defect", "Capture at the (+1/0) level of defects on a site of Ga in β-Ga₂O₃", "Capture at the (+1/0) level of Pb on a cation's site, in several hosts"], "method": "Every value is calculated by DFT, and not measured, in our plane-wave PAW DFT code. Each is under its method's name: the screened hybrid HSE06; DD-r²SCAN, which is r²SCAN with a share of 1/ε∞ = 0.265 of unscreened exact exchange; the middle-range hybrid HISS; or plain r²SCAN, whose gap is too narrow. The cell has 170 sites, on r²SCAN's lattice, with one mean-value k-point and smooth cutoffs centred on 510 eV (HSE06 and HISS) and 540 eV (DD-r²SCAN and r²SCAN). Each charge's start came from a search of many sites, shapes and spins in r²SCAN and HSE06. HSE06 relaxed those starts. To find two states that a downhill path joins, one charge's structure is then given the other charge and relaxed. Each method relaxed both states at those spins, and followed each along the line through the minima, with closed shells kept unpolarised. Lower electronic states were searched for at both minima's structures, and not at the other points. The points take a looser SCF tolerance than the default, which moved a test's energy by under 0.2 meV. Where the carrier leaves its orbital on the defect, the difference of the two curves is extended as a straight line. Levels have Kumagai and Oba's correction (Phys. Rev. B 89, 195205), and count from that method's own band edges. The ions beyond the cell are added, as a second vibration that a point charge displaces, to the relaxation energies, Huang–Rhys factors, light, barriers and cross-sections. Cross-sections follow Alkauskas, Yan and Van de Walle (Phys. Rev. B 90, 075202), on each method's anharmonic curves. All take HSE06's electron–phonon coupling with the bands within 26 meV of the edge, uncorrected for the cell's charge, and a point charge's Sommerfeld factor at HSE06's harmonic mean mass. That analysis is by our own code. There is no spin–orbit coupling, dispersion term, vibrational entropy or narrowing of the gap by vibrations.", "lab_check": {"result": "This kind missed most of the marks that were set before it was compared with measurements. Only its levels passed. The figures are HSE06's, mostly for Si, Ge and GaN, and no gate oxide or silicon nitride was checked.", "levels": "Passed in HSE06 and DD-r²SCAN, and missed in the other two. 55 of 57 were found, and missed by 0.13 eV on average (10% of the gap), and by up to 0.67. DD-r²SCAN's missed by 0.13, HISS's by 0.18 and r²SCAN's by 0.28. Differences within a host missed by 0.14 eV, which is 90% of their mean size, though those over 0.2 eV had the right sign in 93% of pairs. The only three in oxides (Ga₂O₃ and ZnO) were all about 0.4 eV too shallow (34 to 71% of their depth). HSE06's gaps of GaN and AlN are 8% too narrow, and the other hybrids' 5 to 16% too wide. Oxides' gaps may be further off.", "relaxation_energies": "Missed. 20 were too large by 0.17 eV on average (53% of the measured mean), as an offset and not a factor, and the other hybrids' were larger still. In GaN about 0.07 eV of that comes from how the measured ones are defined. Changes within a host were good to 28%, and those over 0.1 eV had the right sign in 96% of pairs. Ten phonon energies were 37% too low, largely as they leave out the ions beyond the cell.", "light": "Missed. All 16 energies were too low, by 0.45 eV on average (17%; DD-r²SCAN's missed by 12% and HISS's by 11%) and by up to 1.3 in ZnO, though changes over 0.2 eV within a host all had the right sign. Ten widths in GaN were within 11% on average, but their order was unreliable.", "cross_sections": "Missed badly. 30 of 44 got a value. The 16 that release under three times their relaxation energy were off by a median factor of 10, and by up to 10⁵. The other 14 were off by a median factor of about 6,000, and by up to 10¹⁰ or more, nearly all too low, as were all 7 at attractive centres.", "barriers": "Missed. The cross-sections' own had a value for only 11, which missed by 0.02 eV on average, or as much as their size. Of the 16 classical barriers on the curves, 8 were under 0.1 eV, and the rest were 0.12 to 2.3 eV. So a high barrier or a small cross-section here doesn't show that the real capture is slow."}, "known_error": "A random sample, of 69 levels of 25 defects, was repeated in HSE06 in a cell about twice as large, at one k-point. In gaps over 2 eV the levels moved by 0.3% of the gap on average, the relaxation energies by 1.5% of their mean and the barriers by 5% of theirs. In narrower gaps those were 1.3%, 7% and 27%, the last mostly in a few cases. Cross-sections typically moved under twofold, but at worst by over 10⁵ (in Ge). By the later, fuller set of those repeats, about one in nine distances between the minima, and one in seven Huang–Rhys factors, moved by 10% or more. Searching 26 crossings in all coordinates changed their barriers by about 20% of their mean, and lowered 5 by over 0.1 eV. In a small cell, VASP's HSE06 repeated 172 sums of the two relaxation energies to 0.3% of their mean in the wider gaps, and to 0.5% in the narrower. In one more it ended in another electronic state, and was 55% higher. A barrier that rests on an extended curve is rough. Searching 47 defects again, with three times the random moves, found a state that was over 0.1 eV lower at 5 of their 154 stable charges (3%), all in oxides.", "definitions": "Q is the mass-weighted distance along the straight line from the higher charge's minimum (x = 0) to the lower's (x = 1). A charge's relaxation energy is its energy at the other's structure above its own minimum. Its phonon energy is from the cell's curvature along Q about that minimum, and its Huang–Rhys factor counts the phonons in its relaxation. A barrier on the curves is the least classical energy at which the two states meet, with the carrier at its band's edge. Tunnelling or a crossing off the line can make a real activation energy far lower, and a repulsive centre's field adds to it. Marcus's is (released − λ)²/4λ, for the mean relaxation energy λ, where the two are within twofold. A capture is inverted if it releases more than the final charge's relaxation energy. Light's energies are vertical ones, between the level and that band's edge. They're given where they lie in the gap and both charges keep the carrier on the defect, and don't show that it glows. A width is at half height, for a Gaussian. It takes one vibration along the line for all those in the cell, and so is narrower than they would give wherever soft and stiff ones both take part. A cross-section is for direct capture by many phonons alone, into one final structure, and is the coefficient over √(3kT/m), with the density-of-states mass. It leaves out capture through excited or hydrogen-like states, other vibrations, Auger capture and light, so a real one can be far larger. The carrier is taken to be in its band, though many oxides trap holes by themselves. A host's atom between the sites, with an empty site beside it, has sometimes just swung aside by about 1 Å, with its bonds whole. A small v is a vacancy.", "notes_with_values_in_HSE06_unless_they_name_another_method": ["In this host HSE06 traps a hole with no defect, about 0.24 eV from its band's edge. So a defect binds one only by as much as its level is deeper than that.", "Some of these results are doubtful; see the notes after them."], "band_gap_eV": {"HSE06": 4.21, "DD-r²SCAN": 5.54, "HISS": 5.39, "r²SCAN": 3.02}, "level_above_valence_band_eV": {"HSE06": 3.43, "DD-r²SCAN": 4.15, "HISS": 4.18, "r²SCAN": 2.47}, "distance_between_the_minima_u½Å": {"HSE06": 2.41, "DD-r²SCAN": 2.47, "HISS": 2.47, "r²SCAN": 2.39}, "longest_move_of_an_atom_Å": {"HSE06": 0.18, "DD-r²SCAN": 0.19, "HISS": 0.19, "r²SCAN": 0.18}, "part_of_each_relaxation_energy_from_ions_beyond_the_cell_eV": 0.3, "states": [{"charge": 1, "net_spin_μB": 0, "structure_in_HSE06": "One Pb lies on a 6-fold site of Ga, with 6 O at 2.09 to 2.19 Å.", "relaxation_energy_eV": {"HSE06": 1.25, "DD-r²SCAN": 1.36, "HISS": 1.44, "r²SCAN": 1.11}, "phonon_energy_meV": {"HSE06": 40, "DD-r²SCAN": 41, "HISS": 42, "r²SCAN": 37}, "Huang_Rhys_factor": {"HSE06": 28.0, "DD-r²SCAN": 30.0, "HISS": 31.0, "r²SCAN": 26.0}}, {"charge": 0, "net_spin_μB": 1, "structure_in_HSE06": "One Pb lies on a 6-fold site of Ga, with 6 O at 2.19 to 2.35 Å.", "relaxation_is_a_rough_one_from_an_extended_curve_in": "HSE06, DD-r²SCAN, HISS and r²SCAN", "relaxation_energy_eV": {"HSE06": 1.07, "DD-r²SCAN": 1.25, "HISS": 1.34, "r²SCAN": 0.99}, "phonon_energy_meV": {"HSE06": 35, "DD-r²SCAN": 36, "HISS": 37, "r²SCAN": 32}, "Huang_Rhys_factor": {"HSE06": 26.0, "DD-r²SCAN": 30.0, "HISS": 32.0, "r²SCAN": 25.0}}], "electron_capture": {"reaction": "Pb_Ga(+1) + e⁻ → Pb_Ga(0)", "centre": "attractive", "energy_released_eV": {"HSE06": 0.78, "DD-r²SCAN": 1.39, "HISS": 1.21, "r²SCAN": 0.55}, "barrier_rests_on_an_extended_curve_in": "HSE06, DD-r²SCAN, HISS and r²SCAN", "barrier_on_the_curves_eV": {"HSE06": 0.02, "DD-r²SCAN": 0.0, "HISS": 0.0, "r²SCAN": 0.05}, "Marcus's_barrier_eV": {"HSE06": 0.03, "DD-r²SCAN": 0.0, "HISS": 0.01, "r²SCAN": 0.06}, "absorbed_light_that_frees_the_carrier_eV": {"HSE06": 2.03, "DD-r²SCAN": 2.75, "HISS": 2.64, "r²SCAN": 1.66}, "doubts_on_the_cross_section": "A value over 1.6e-13 cm² passes what s-wave scattering allows at 300 K, so it only shows that the capture is very fast.", "direct_multiphonon_cross_section_at_300_K_cm²": {"HSE06": 1.3e-12, "DD-r²SCAN": 2.7e-12, "HISS": 2.4e-12, "r²SCAN": 4.2e-13}, "its_range_among_the_hybrids_in_decades": 0.3, "in_HSE06": {"coupling_eV_per_u½Å": 0.24, "coupling_taken_at": "Pb_Ga(0)", "Sommerfeld_factor_at_300_K": 7.7, "coefficient_at_300_K_cm³_per_s": 2.9e-05, "cross_section_cm²": {"150 K": 2.5e-12, "450 K": 8.5e-13}, "its_activation_energy_near_300_K_eV": -0.02}}, "hole_capture": {"reaction": "Pb_Ga(0) + h⁺ → Pb_Ga(+1)", "centre": "neutral", "energy_released_eV": {"HSE06": 3.43, "DD-r²SCAN": 4.15, "HISS": 4.18, "r²SCAN": 2.47}, "Marcus's_barrier_eV": {"HSE06": 1.1, "DD-r²SCAN": 1.54, "HISS": 1.41, "r²SCAN": 0.48}, "emitted_light_eV": {"HSE06": 2.17, "DD-r²SCAN": 2.79, "HISS": 2.75, "r²SCAN": 1.36}, "its_width_at_0_K_eV": {"HSE06": 0.56, "DD-r²SCAN": 0.58, "HISS": 0.6, "r²SCAN": 0.53}, "doubts_on_the_cross_section": "The coupling along the line is very weak, as it is where symmetry forbids it, so other vibrations, or a band just past the edge, may carry the capture.", "direct_multiphonon_cross_section_at_300_K_cm²": {"HSE06": "under 1e-24", "DD-r²SCAN": "under 1e-24", "HISS": "under 1e-24", "r²SCAN": 1e-23}, "in_HSE06": {"coupling_eV_per_u½Å": 0.0003, "coupling_taken_at": "Pb_Ga(0)", "Sommerfeld_factor_at_300_K": 1.0}}, "agreement_between_methods": {"the_level_lies": {"in the gap's upper half": "HSE06, DD-r²SCAN, HISS and r²SCAN"}, "the_lower_barrier_on_the_curves_is": {"the electron's": "HSE06, DD-r²SCAN, HISS and r²SCAN"}, "the_electron's_capture_is": {"not inverted": "HSE06, HISS and r²SCAN", "inverted": "DD-r²SCAN"}, "the_hole's_capture_is": {"inverted": "HSE06, DD-r²SCAN, HISS and r²SCAN"}, "range_of_λ_among_the_hybrids_as_percent_of_its_mean": 17}, "atoms_in_HSE06": {"orbital_that_takes_the_carrier": "By Löwdin's projections at x = 0.5 and one k-point, which can make like atoms differ, it has 33% on Pb1 (mostly s), 9% on O2 (mostly p), 9% on O3 (mostly p), 7% on O1 (mostly p), 6% on O4 (mostly p) and 6% on O6 (mostly p), and 5% on the half of the atoms that is furthest from the defect.", "bonds_and_near_distances_that_change_most_Å_from_+1_to_0": ["O5–Pb1 2.189 → 2.346", "O6–Pb1 2.189 → 2.345", "O4–Pb1 2.147 → 2.279", "O3–Pb1 2.092 → 2.203", "O2–Pb1 2.092 → 2.201", "O1–Pb1 2.086 → 2.186"], "columns": "atom | place at x = 0, in Å from the defect's middle | move to x = 1, in Å | moments at x = 0 and 1, in μB | Bader charges likewise", "nearest_atoms": ["Pb1 | 0.00 0.00 0.00 | 0.00 0.00 0.11 | 0.00 0.29 | 2.27 1.81", "O1 | 2.06 0.00 0.34 | 0.12 0.00 -0.01 | 0.00 0.10 | -1.28 -1.30", "O2 | -0.39 1.67 1.20 | -0.09 0.15 0.06 | 0.00 0.14 | -1.26 -1.28", "O3 | -0.39 -1.67 1.20 | -0.09 -0.14 0.06 | 0.00 0.14 | -1.26 -1.28", "O4 | -2.01 0.00 -0.75 | -0.06 0.00 -0.07 | 0.00 0.08 | -1.29 -1.31", "O5 | 0.14 1.59 -1.49 | -0.02 0.09 -0.03 | 0.00 0.07 | -1.29 -1.32", "O6 | 0.14 -1.60 -1.49 | -0.02 -0.08 -0.03 | 0.00 0.07 | -1.29 -1.32"]}, "curves_in_HSE06": {"columns": "x | Q in u½Å | the cell's energy in eV above its own minimum, of Pb_Ga(+1) | of Pb_Ga(0). Brackets mark a point that the curve leaves out, as one charge's electrons are changing their state there or before it, and a dash one that wasn't obtained.", "points": ["-1.42 | -3.41 | 2.618 | –", "-1.07 | -2.57 | 1.417 | –", "-0.72 | -1.73 | 0.617 | (1.698)", "-0.37 | -0.89 | 0.154 | (1.154)", "0.00 | 0.00 | 0.000 | (0.726)", "0.25 | 0.60 | 0.066 | 0.444", "0.50 | 1.21 | 0.256 | 0.206", "0.75 | 1.81 | 0.556 | 0.052", "1.00 | 2.41 | 0.955 | 0.000", "1.41 | 3.40 | 1.793 | 0.137", "1.86 | 4.49 | 2.928 | 0.586", "2.35 | 5.67 | 4.335 | 1.378", "2.90 | 6.98 | 6.004 | 2.572"]}, "host_crystal": {"primitive_cell_Å": ["0.0000 3.0398 0.0000", "-1.3888 0.0000 5.6410", "6.1283 -1.5199 0.0022"], "supercell_matrix": [[-2, -2, -1], [-4, 1, 0], [1, -1, -2]], "nearest_image_Å": 12.6, "means_over_directions_in_r²SCAN": {"optical_permittivity": 3.78, "static_permittivity": 11.0, "mean_longitudinal_optical_phonon_meV": 80}, "masses_of_one_band_and_valley_in_HSE06": {"electron": {"density_of_states": 0.27, "harmonic_mean": 0.27}, "hole": {"density_of_states": 3.7, "harmonic_mean": 3.6}}}, "notes_on_the_results": {"notes_with_values_in_HSE06_unless_they_name_another_method": ["Pb_Ga(0) is never the lowest charge (a negative U), by at least 0.05 eV: +1 and -1 are equal at 3.38 eV from the valence band's edge."]}, "run_times": ["HSE06 relaxation and search for lower electronic states in our DFT code, 3 runs (170 atoms): 20 to 28 s each on one H100.", "HSE06 in our DFT code: both charges' relaxations, the points of both curves, and the searches for lower electronic states (170 atoms): 176 s on one H100.", "HSE06 relaxation of the perfect supercell, and band edges in the primitive cell, in our DFT code (170 atoms): 19 s on one H200.", "HSE06 electron–phonon couplings with the band edges in our DFT code (170 atoms): 171 s on one H100.", "DD-r²SCAN in our DFT code: both charges' relaxations, the points of both curves, and the searches for lower electronic states (170 atoms): 237 s on one H100.", "DD-r²SCAN relaxation of the perfect supercell, and band edges in the primitive cell, in our DFT code (170 atoms): 17 s on one H200.", "HISS in our DFT code: both charges' relaxations, the points of both curves, and the searches for lower electronic states (170 atoms): 275 s on one H100.", "HISS relaxation of the perfect supercell, and band edges in the primitive cell, in our DFT code (170 atoms): 51 s on one H200.", "r²SCAN in our DFT code: both charges' relaxations, the points of both curves, and the searches for lower electronic states (170 atoms): 934 s on 32 vCPUs (AMD EPYC 9755).", "r²SCAN relaxation of the perfect supercell, and band edges in the primitive cell, in our DFT code (170 atoms): 20 s on 32 vCPUs (AMD EPYC)."]}